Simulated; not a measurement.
{"material": "amorphous P₁O₂.₁₄N₀.₂₄ on 4H-SiC", "family": "amorphous insulators on GaN and silicon carbide", "design": {"channel": "4H-SiC", "host": "P", "guest": null, "share": 0.4, "nitrogen": 0.1}, "what": "one periodic stack of amorphous P₁O₂.₁₄N₀.₂₄ and 4H-SiC(0001), with two interfaces", "formula": "C120H24N9O76P31Si120", "method": "Quenched from the melt with the learned potential PET-MAD, and partly relaxed in r²SCAN with the channel's inner planes held. The barriers use this stack's line-up, HSE06 edges for the channel, and dielectric-dependent PBE0 edges for the vibrating glass. The channel is two mirrored halves, whose backs are capped with hydrogen and face each other across a gap.", "check_against_measurements": {"summary": "Barriers for holes were compared with 18 photoemission values from three groups, mostly of simple oxides on GaN. A change of insulator within one group's values was 0.63 eV off, against 1.03 eV for predicting no change, but among the metal oxides alone it was hardly better than predicting no change. Barriers for electrons failed the same check (1.6 eV off, no better than no change), and oxynitrides, the interface's own dipole and the other properties are unchecked.", "properties": {"barrier for holes": {"bar": "missed, with an error in a change of 0.63 eV, where 0.5 was allowed and predicting no change gives 1.03", "least_change_taken_as_resolved": "0.65 eV"}}, "failed": {"barrier for electrons": "an error in a change of 1.63 eV, against a bar of 0.50 and 1.60 for predicting no change"}}, "known_limit": "Against 12 measured cases on GaN and SiC, ten of this method's conduction edges were within about 0.8 eV, as often high as low. MgO's was about 3 eV too low, and that of an oxide of Al and Ti 1.5 eV too high. So a change in the barrier for electrons between insulators was no better than predicting none.", "caveats": ["By our own rule, a cell is partly crystallised if its cations' strongest Bragg peak is over half a perfect crystal's. Glassy ones have 0.15 to 0.4 of it, and some lie between.", "The hybrid's gaps of these glasses can miss those of real films by about 2 eV either way. Silica's is 9.9 eV against a measured 8.9 (Afanas'ev and Stesmans, 2000), and MgO's barriers on GaN are 2.3 eV for holes and 0.1 for electrons, against a measured 1.2 and 2.8 (Supardan and colleagues, 2019)."], "quench_ps": 13.8, "partly_crystallised": false, "strongest_bragg_peak_of_the_cations": 0.239, "barriers_ev": {"electrons": 5.18, "holes": 0.36}, "r2scan_gap_at_one_k_point_ev": 0.025, "largest_force_left_ev_angstrom": 0.071, "structure_from_learned_potential": {"lattice_angstrom": [[9.228, 5.328, 0.0], [-9.228, 5.328, 0.0], [0.0, 0.0, 48.839]], "sites_fractional": [["Si", 0.9972, 0.502, 0.562], ["Si", 0.1728, 0.8334, 0.5622], ["Si", 0.9963, 0.9946, 0.561], ["Si", 0.1707, 0.3371, 0.5605], ["Si", 0.3299, 0.662, 0.5591], ["Si", 0.3329, 0.1643, 0.5626], ["Si", 0.5, 0.5019, 0.5596], ["Si", 0.6631, 0.8376, 0.5606], ["Si", 0.5024, 0.0003, 0.5609], ["Si", 0.6746, 0.3383, 0.5624], ["Si", 0.8378, 0.6746, 0.5601], ["Si", 0.8371, 0.168, 0.5601], ["C", 0.1652, 0.664, 0.5483], ["C", 0.3372, 0.0028, 0.5487], ["C", 0.1651, 0.1655, 0.5501], ["C", 0.3343, 0.4988, 0.5463], ["C", 0.4962, 0.8317, 0.5477], ["C", 0.502, 0.3333, 0.5503], ["C", 0.6673, 0.6703, 0.5489], ["C", 0.8332, 0.9992, 0.5478], ["C", 0.6694, 0.1689, 0.5487], ["C", 0.8342, 0.5052, 0.5483], ["C", 0.0052, 0.8357, 0.5479], ["C", 0.0031, 0.3367, 0.5488], ["Si", 0.1658, 0.666, 0.5096], ["Si", 0.334, 0.0006, 0.5098], ["Si", 0.1662, 0.1661, 0.5099], ["Si", 0.3331, 0.4996, 0.5085], ["Si", 0.4991, 0.8331, 0.5091], ["Si", 0.5004, 0.3327, 0.5101], ["Si", 0.6667, 0.6675, 0.5094], ["Si", 0.8333, 0.9996, 0.5092], ["Si", 0.667, 0.1673, 0.5097], ["Si", 0.8336, 0.5011, 0.5096], ["Si", 0.0012, 0.8337, 0.5094], ["Si", 0.0008, 0.3344, 0.5096], ["C", 0.1667, 0.5, 0.4968], ["C", 0.3333, 0.8333, 0.4968], ["C", 0.1667, 1.0, 0.4968], ["C", 0.3333, 0.3333, 0.4968], ["C", 0.5, 0.6667, 0.4968], ["C", 0.5, 0.1667, 0.4968], ["C", 0.6667, 0.5, 0.4968], ["C", 0.8333, 0.8333, 0.4968], ["C", 0.6667, 1.0, 0.4968], ["C", 0.8333, 0.3333, 0.4968], ["C", 0.0, 0.6667, 0.4968], ["C", 0.0, 0.1667, 0.4968], ["Si", 0.1667, 0.5, 0.458], ["Si", 0.3333, 0.8333, 0.458], ["Si", 0.1667, 1.0, 0.458], ["Si", 0.3333, 0.3333, 0.458], ["Si", 0.5, 0.6667, 0.458], ["Si", 0.5, 0.1667, 0.458], ["Si", 0.6667, 0.5, 0.458], ["Si", 0.8333, 0.8333, 0.458], ["Si", 0.6667, 1.0, 0.458], ["Si", 0.8333, 0.3333, 0.458], ["Si", 0.0, 0.6667, 0.458], ["Si", 0.0, 0.1667, 0.458], ["C", 0.1667, 0.6667, 0.4451], ["C", 0.3333, 0.0, 0.4451], ["C", 0.1667, 0.1667, 0.4451], ["C", 0.3333, 0.5, 0.4451], ["C", 0.5, 0.8333, 0.4451], ["C", 0.5, 0.3333, 0.4451], ["C", 0.6667, 0.6667, 0.4451], ["C", 0.8333, 0.0, 0.4451], ["C", 0.6667, 0.1667, 0.4451], ["C", 0.8333, 0.5, 0.4451], ["C", 0.0, 0.8333, 0.4451], ["C", 0.0, 0.3333, 0.4451], ["Si", 0.1667, 0.6667, 0.4064], ["Si", 0.3333, 0.0, 0.4064], ["Si", 0.1667, 0.1667, 0.4064], ["Si", 0.3333, 0.5, 0.4064], ["Si", 0.5, 0.8333, 0.4064], ["Si", 0.5, 0.3333, 0.4064], ["Si", 0.6667, 0.6667, 0.4064], ["Si", 0.8333, 0.0, 0.4064], ["Si", 0.6667, 0.1667, 0.4064], ["Si", 0.8333, 0.5, 0.4064], ["Si", 0.0, 0.8333, 0.4064], ["Si", 0.0, 0.3333, 0.4064], ["C", 1.0, 0.5, 0.3937], ["C", 0.1667, 0.8333, 0.3937], ["C", 0.0, 0.0, 0.3937], ["C", 0.1667, 0.3333, 0.3937], ["C", 0.3333, 0.6667, 0.3937], ["C", 0.3333, 0.1667, 0.3937], ["C", 0.5, 0.5, 0.3937], ["C", 0.6667, 0.8333, 0.3937], ["C", 0.5, 1.0, 0.3937], ["C", 0.6667, 0.3333, 0.3937], ["C", 0.8333, 0.6667, 0.3937], ["C", 0.8333, 0.1667, 0.3937], ["Si", 1.0, 0.5, 0.3549], ["Si", 0.1667, 0.8333, 0.3549], ["Si", 0.0, 0.0, 0.3549], ["Si", 0.1667, 0.3333, 0.3549], ["Si", 0.3333, 0.6667, 0.3549], ["Si", 0.3333, 0.1667, 0.3549], ["Si", 0.5, 0.5, 0.3549], ["Si", 0.6667, 0.8333, 0.3549], ["Si", 0.5, 1.0, 0.3549], ["Si", 0.6667, 0.3333, 0.3549], ["Si", 0.8333, 0.6667, 0.3549], ["Si", 0.8333, 0.1667, 0.3549], ["C", 0.1667, 0.6667, 0.342], ["C", 0.3333, 0.0, 0.342], ["C", 0.1667, 0.1667, 0.342], ["C", 0.3333, 0.5, 0.342], ["C", 0.5, 0.8333, 0.342], ["C", 0.5, 0.3333, 0.342], ["C", 0.6667, 0.6667, 0.342], ["C", 0.8333, 0.0, 0.342], ["C", 0.6667, 0.1667, 0.342], ["C", 0.8333, 0.5, 0.342], ["C", 0.0, 0.8333, 0.342], ["C", 0.0, 0.3333, 0.342], ["H", 0.1667, 0.6667, 0.3201], ["H", 0.3333, 0.0, 0.3201], ["H", 0.1667, 0.1667, 0.3201], ["H", 0.3333, 0.5, 0.3201], ["H", 0.5, 0.8333, 0.3201], ["H", 0.5, 0.3333, 0.3201], ["H", 0.6667, 0.6667, 0.3201], ["H", 0.8333, 0.0, 0.3201], ["H", 0.6667, 0.1667, 0.3201], ["H", 0.8333, 0.5, 0.3201], ["H", 0.0, 0.8333, 0.3201], ["H", 0.0, 0.3333, 0.3201], ["Si", 0.997, 0.5024, 0.9996], ["Si", 0.1651, 0.8361, 0.9967], ["Si", 0.9909, 0.9943, 0.0004], ["Si", 0.17, 0.3341, 0.9998], ["Si", 0.3402, 0.6738, 1.0], ["Si", 0.3323, 0.1672, 1.0], ["Si", 0.4984, 0.4992, 0.001], ["Si", 0.666, 0.8389, 0.001], ["Si", 0.4981, 0.9967, 0.0004], ["Si", 0.6683, 0.3354, 0.0021], ["Si", 0.8341, 0.6654, 0.0013], ["Si", 0.8338, 0.1627, 0.0], ["C", 0.1674, 0.667, 0.0111], ["C", 0.3341, 0.0026, 0.012], ["C", 0.1634, 0.164, 0.0121], ["C", 0.3332, 0.5018, 0.0128], ["C", 0.5006, 0.8351, 0.0148], ["C", 0.4994, 0.3332, 0.0133], ["C", 0.6656, 0.6676, 0.0118], ["C", 0.8318, 0.0002, 0.0148], ["C", 0.6672, 0.1665, 0.0121], ["C", 0.834, 0.5004, 0.0147], ["C", 0.9976, 0.8326, 0.0129], ["C", 0.0014, 0.3349, 0.0108], ["Si", 0.1667, 0.667, 0.0507], ["Si", 0.3331, 0.0002, 0.051], ["Si", 0.1658, 0.1657, 0.0514], ["Si", 0.3331, 0.5006, 0.0517], ["Si", 0.4999, 0.8337, 0.0524], ["Si", 0.4997, 0.333, 0.052], ["Si", 0.6665, 0.667, 0.0515], ["Si", 0.8329, 0.9999, 0.0524], ["Si", 0.6666, 0.1661, 0.0514], ["Si", 0.8341, 0.5005, 0.0525], ["Si", 0.9999, 0.8333, 0.0514], ["Si", 0.0006, 0.3339, 0.051], ["C", 0.1667, 0.5, 0.0643], ["C", 0.3333, 0.8333, 0.0643], ["C", 0.1667, 1.0, 0.0643], ["C", 0.3333, 0.3333, 0.0643], ["C", 0.5, 0.6667, 0.0643], ["C", 0.5, 0.1667, 0.0643], ["C", 0.6667, 0.5, 0.0643], ["C", 0.8333, 0.8333, 0.0643], ["C", 0.6667, 1.0, 0.0643], ["C", 0.8333, 0.3333, 0.0643], ["C", 0.0, 0.6667, 0.0643], ["C", 0.0, 0.1667, 0.0643], ["Si", 0.1667, 0.5, 0.1031], ["Si", 0.3333, 0.8333, 0.1031], ["Si", 0.1667, 1.0, 0.1031], ["Si", 0.3333, 0.3333, 0.1031], ["Si", 0.5, 0.6667, 0.1031], ["Si", 0.5, 0.1667, 0.1031], ["Si", 0.6667, 0.5, 0.1031], ["Si", 0.8333, 0.8333, 0.1031], ["Si", 0.6667, 1.0, 0.1031], ["Si", 0.8333, 0.3333, 0.1031], ["Si", 0.0, 0.6667, 0.1031], ["Si", 0.0, 0.1667, 0.1031], ["C", 0.1667, 0.6667, 0.116], ["C", 0.3333, 0.0, 0.116], ["C", 0.1667, 0.1667, 0.116], ["C", 0.3333, 0.5, 0.116], ["C", 0.5, 0.8333, 0.116], ["C", 0.5, 0.3333, 0.116], ["C", 0.6667, 0.6667, 0.116], ["C", 0.8333, 0.0, 0.116], ["C", 0.6667, 0.1667, 0.116], ["C", 0.8333, 0.5, 0.116], ["C", 0.0, 0.8333, 0.116], ["C", 0.0, 0.3333, 0.116], ["Si", 0.1667, 0.6667, 0.1547], ["Si", 0.3333, 0.0, 0.1547], ["Si", 0.1667, 0.1667, 0.1547], ["Si", 0.3333, 0.5, 0.1547], ["Si", 0.5, 0.8333, 0.1547], ["Si", 0.5, 0.3333, 0.1547], ["Si", 0.6667, 0.6667, 0.1547], ["Si", 0.8333, 0.0, 0.1547], ["Si", 0.6667, 0.1667, 0.1547], ["Si", 0.8333, 0.5, 0.1547], ["Si", 0.0, 0.8333, 0.1547], ["Si", 0.0, 0.3333, 0.1547], ["C", 1.0, 0.5, 0.1674], ["C", 0.1667, 0.8333, 0.1674], ["C", 0.0, 0.0, 0.1674], ["C", 0.1667, 0.3333, 0.1674], ["C", 0.3333, 0.6667, 0.1674], ["C", 0.3333, 0.1667, 0.1674], ["C", 0.5, 0.5, 0.1674], ["C", 0.6667, 0.8333, 0.1674], ["C", 0.5, 1.0, 0.1674], ["C", 0.6667, 0.3333, 0.1674], ["C", 0.8333, 0.6667, 0.1674], ["C", 0.8333, 0.1667, 0.1674], ["Si", 1.0, 0.5, 0.2062], ["Si", 0.1667, 0.8333, 0.2062], ["Si", 0.0, 0.0, 0.2062], ["Si", 0.1667, 0.3333, 0.2062], ["Si", 0.3333, 0.6667, 0.2062], ["Si", 0.3333, 0.1667, 0.2062], ["Si", 0.5, 0.5, 0.2062], ["Si", 0.6667, 0.8333, 0.2062], ["Si", 0.5, 1.0, 0.2062], ["Si", 0.6667, 0.3333, 0.2062], ["Si", 0.8333, 0.6667, 0.2062], ["Si", 0.8333, 0.1667, 0.2062], ["C", 0.1667, 0.6667, 0.2191], ["C", 0.3333, 0.0, 0.2191], ["C", 0.1667, 0.1667, 0.2191], ["C", 0.3333, 0.5, 0.2191], ["C", 0.5, 0.8333, 0.2191], ["C", 0.5, 0.3333, 0.2191], ["C", 0.6667, 0.6667, 0.2191], ["C", 0.8333, 0.0, 0.2191], ["C", 0.6667, 0.1667, 0.2191], ["C", 0.8333, 0.5, 0.2191], ["C", 0.0, 0.8333, 0.2191], ["C", 0.0, 0.3333, 0.2191], ["H", 0.1667, 0.6667, 0.241], ["H", 0.3333, 0.0, 0.241], ["H", 0.1667, 0.1667, 0.241], ["H", 0.3333, 0.5, 0.241], ["H", 0.5, 0.8333, 0.241], ["H", 0.5, 0.3333, 0.241], ["H", 0.6667, 0.6667, 0.241], ["H", 0.8333, 0.0, 0.241], ["H", 0.6667, 0.1667, 0.241], ["H", 0.8333, 0.5, 0.241], ["H", 0.0, 0.8333, 0.241], ["H", 0.0, 0.3333, 0.241], ["O", 0.0451, 0.5969, 0.8917], ["P", 0.185, 0.8364, 0.6266], ["P", 0.1093, 0.6153, 0.7228], ["O", 0.5715, 0.4057, 0.8954], ["P", 0.9159, 0.8325, 0.6142], ["O", 0.5198, 0.9946, 0.5944], ["O", 0.4871, 0.272, 0.6368], ["O", 0.6596, 0.6349, 0.9229], ["O", 0.1387, 0.5585, 0.8059], ["O", 0.2645, 0.742, 0.7134], ["O", 0.2044, 0.3642, 0.595], ["P", 0.573, 0.9121, 0.6143], ["O", 0.7952, 0.4872, 0.925], ["O", 0.0497, 0.9455, 0.8153], ["O", 0.6542, 0.8566, 0.5939], ["P", 0.5387, 0.3529, 0.7711], ["P", 0.8579, 0.6406, 0.7067], ["O", 0.8357, 0.547, 0.6324], ["O", 0.0589, 0.4767, 0.7092], ["O", 0.4749, 0.474, 0.9672], ["O", 0.7603, 0.4873, 0.7041], ["O", 0.326, 0.6302, 0.593], ["O", 0.4786, 0.5091, 0.5935], ["O", 0.3391, 0.203, 0.966], ["N", 0.0108, 0.8678, 0.7616], ["P", 0.8261, 0.9992, 0.9518], ["O", 0.0217, 0.6989, 0.7133], ["O", 0.3858, 0.7015, 0.9672], ["O", 0.9638, 0.9845, 0.7221], ["O", 0.8901, 0.4762, 0.7874], ["O", 0.4337, 0.6795, 0.8592], ["O", 0.8775, 0.1599, 0.7036], ["O", 0.8768, 0.7375, 0.6789], ["P", 0.7507, 0.4845, 0.7977], ["O", 0.609, 0.6625, 0.6684], ["N", 0.6671, 0.8664, 0.966], ["O", 0.9513, 0.3167, 0.8926], ["O", 0.3474, 0.3503, 0.9238], ["O", 0.2156, 0.1815, 0.6392], ["O", 0.1502, 0.3579, 0.6619], ["P", 0.0945, 0.1963, 0.6542], ["O", 0.3853, 0.4012, 0.6827], ["O", 0.799, 0.9205, 0.6807], ["P", 0.318, 0.473, 0.6692], ["P", 0.3411, 0.3404, 0.9542], ["N", 0.1128, 0.6197, 0.7553], ["O", 0.9794, 0.296, 0.823], ["O", 0.0686, 0.7345, 0.798], ["O", 0.5058, 0.85, 0.9225], ["O", 0.9157, 0.4789, 0.8547], ["N", 0.9577, 0.1357, 0.6368], ["O", 0.7023, 0.3516, 0.5953], ["P", 0.9183, 0.0519, 0.6989], ["O", 0.7823, 0.5811, 0.8208], ["O", 0.3188, 0.6088, 0.6783], ["P", 0.5087, 0.8447, 0.9518], ["N", 0.1864, 0.8287, 0.5951], ["N", 0.4226, 0.3842, 0.7837], ["O", 0.1588, 0.844, 0.9652], ["O", 0.055, 0.7678, 0.8534], ["P", 0.8793, 0.8654, 0.7464], ["O", 0.0668, 0.1062, 0.6809], ["P", 0.2278, 0.0408, 0.825], ["P", 0.0137, 0.4491, 0.8765], ["N", 0.8181, 0.6291, 0.8811], ["O", 0.2027, 0.338, 0.9657], ["O", 0.1826, 0.7321, 0.6459], ["O", 0.3349, 0.177, 0.8865], ["O", 0.9738, 0.9689, 0.5952], ["O", 0.4999, 0.8757, 0.6884], ["O", 0.8248, 0.6334, 0.9677], ["P", 0.4048, 0.7381, 0.7026], ["O", 0.9489, 0.9811, 0.9676], ["O", 0.6881, 0.5141, 0.7701], ["O", 0.9748, 0.4921, 0.5951], ["O", 0.4977, 0.9735, 0.9673], ["O", 0.8393, 0.0086, 0.9226], ["O", 0.8085, 0.7203, 0.7277], ["P", 0.7598, 0.7714, 0.6675], ["O", 0.6222, 0.3225, 0.7982], ["O", 0.3632, 0.511, 0.6359], ["O", 0.7695, 0.8834, 0.7603], ["O", 0.3179, 0.155, 0.596], ["P", 0.8189, 0.4961, 0.9551], ["O", 0.8518, 0.1642, 0.5929], ["P", 0.3211, 0.5623, 0.8754], ["O", 0.8414, 0.143, 0.9669], ["P", 0.7084, 0.5622, 0.904], ["O", 0.2604, 0.4229, 0.8151], ["O", 0.2742, 0.2053, 0.8218], ["O", 0.8022, 0.8195, 0.6351], ["P", 0.9572, 0.6369, 0.8683], ["O", 0.2747, 0.5578, 0.904], ["P", 0.0544, 0.5949, 0.784], ["P", 0.8459, 0.1753, 0.6252], ["O", 0.1378, 0.2173, 0.7792], ["O", 0.6935, 0.0357, 0.6319], ["P", 0.8385, 0.4313, 0.6171], ["O", 0.2544, 0.9936, 0.7924], ["N", 0.8484, 0.3135, 0.6347], ["O", 0.3644, 0.4249, 0.8744], ["O", 0.4657, 0.8006, 0.6315], ["P", 0.3415, 0.5054, 0.6057], ["P", 0.0859, 0.8855, 0.7888], ["P", 0.3461, 0.1597, 0.628], ["O", 0.686, 0.3593, 0.9683], ["P", 0.1209, 0.4251, 0.8247], ["O", 0.9566, 0.4935, 0.9656], ["P", 0.2674, 0.3023, 0.7957], ["P", 0.4018, 0.3305, 0.8919], ["N", 0.1604, 0.485, 0.8571], ["O", 0.8422, 0.7039, 0.594], ["O", 0.0383, 0.8518, 0.6327], ["O", 0.5094, 0.2541, 0.7485], ["O", 0.463, 0.6802, 0.7234], ["O", 0.3013, 0.0018, 0.6366]]}, "structure_after_r2scan": {"lattice_angstrom": [[9.228, 5.328, 0.0], [-9.228, 5.328, 0.0], [0.0, 0.0, 48.839]], "sites_fractional": [["Si", 0.9967, 0.5013, 0.5617], ["Si", 0.1719, 0.8328, 0.5622], ["Si", 0.9953, 0.9931, 0.5612], ["Si", 0.1695, 0.336, 0.5605], ["Si", 0.3296, 0.6618, 0.5592], ["Si", 0.3327, 0.1633, 0.5626], ["Si", 0.499, 0.5009, 0.56], ["Si", 0.6628, 0.837, 0.5607], ["Si", 0.5019, 0.9994, 0.5609], ["Si", 0.6742, 0.3374, 0.5624], ["Si", 0.8372, 0.6732, 0.56], ["Si", 0.837, 0.1672, 0.5603], ["C", 0.1649, 0.6637, 0.5482], ["C", 0.3369, 0.0021, 0.5486], ["C", 0.1646, 0.1645, 0.5502], ["C", 0.3338, 0.4982, 0.5463], ["C", 0.4961, 0.8311, 0.5477], ["C", 0.5016, 0.3328, 0.5503], ["C", 0.6664, 0.6693, 0.549], ["C", 0.8329, 0.9987, 0.5479], ["C", 0.6692, 0.1681, 0.5487], ["C", 0.8336, 0.5043, 0.548], ["C", 0.0041, 0.8348, 0.5477], ["C", 0.0023, 0.3358, 0.5487], ["Si", 0.1658, 0.6658, 0.5097], ["Si", 0.3341, 0.0005, 0.51], ["Si", 0.1659, 0.1657, 0.5102], ["Si", 0.333, 0.4995, 0.5086], ["Si", 0.4989, 0.8329, 0.5092], ["Si", 0.5004, 0.3327, 0.5103], ["Si", 0.6665, 0.6672, 0.5097], ["Si", 0.8332, 0.9994, 0.5094], ["Si", 0.6669, 0.1671, 0.5099], ["Si", 0.8335, 0.501, 0.5096], ["Si", 0.0011, 0.8336, 0.5095], ["Si", 0.0008, 0.3342, 0.5097], ["C", 0.1667, 0.5, 0.4968], ["C", 0.3333, 0.8333, 0.4968], ["C", 0.1667, 1.0, 0.4968], ["C", 0.3333, 0.3333, 0.4968], ["C", 0.5, 0.6667, 0.4968], ["C", 0.5, 0.1667, 0.4968], ["C", 0.6667, 0.5, 0.4968], ["C", 0.8333, 0.8333, 0.4968], ["C", 0.6667, 1.0, 0.4968], ["C", 0.8333, 0.3333, 0.4968], ["C", 0.0, 0.6667, 0.4968], ["C", 0.0, 0.1667, 0.4968], ["Si", 0.1667, 0.5, 0.458], ["Si", 0.3333, 0.8333, 0.458], ["Si", 0.1667, 1.0, 0.458], ["Si", 0.3333, 0.3333, 0.458], ["Si", 0.5, 0.6667, 0.458], ["Si", 0.5, 0.1667, 0.458], ["Si", 0.6667, 0.5, 0.458], ["Si", 0.8333, 0.8333, 0.458], ["Si", 0.6667, 1.0, 0.458], ["Si", 0.8333, 0.3333, 0.458], ["Si", 0.0, 0.6667, 0.458], ["Si", 0.0, 0.1667, 0.458], ["C", 0.1667, 0.6667, 0.4451], ["C", 0.3333, 0.0, 0.4451], ["C", 0.1667, 0.1667, 0.4451], ["C", 0.3333, 0.5, 0.4451], ["C", 0.5, 0.8333, 0.4451], ["C", 0.5, 0.3333, 0.4451], ["C", 0.6667, 0.6667, 0.4451], ["C", 0.8333, 0.0, 0.4451], ["C", 0.6667, 0.1667, 0.4451], ["C", 0.8333, 0.5, 0.4451], ["C", 0.0, 0.8333, 0.4451], ["C", 0.0, 0.3333, 0.4451], ["Si", 0.1667, 0.6667, 0.4064], ["Si", 0.3333, 0.0, 0.4064], ["Si", 0.1667, 0.1667, 0.4064], ["Si", 0.3333, 0.5, 0.4064], ["Si", 0.5, 0.8333, 0.4064], ["Si", 0.5, 0.3333, 0.4064], ["Si", 0.6667, 0.6667, 0.4064], ["Si", 0.8333, 0.0, 0.4064], ["Si", 0.6667, 0.1667, 0.4064], ["Si", 0.8333, 0.5, 0.4064], ["Si", 0.0, 0.8333, 0.4064], ["Si", 0.0, 0.3333, 0.4064], ["C", 1.0, 0.5, 0.3937], ["C", 0.1667, 0.8333, 0.3937], ["C", 0.0, 0.0, 0.3937], ["C", 0.1667, 0.3333, 0.3937], ["C", 0.3333, 0.6667, 0.3937], ["C", 0.3333, 0.1667, 0.3937], ["C", 0.5, 0.5, 0.3937], ["C", 0.6667, 0.8333, 0.3937], ["C", 0.5, 1.0, 0.3937], ["C", 0.6667, 0.3333, 0.3937], ["C", 0.8333, 0.6667, 0.3937], ["C", 0.8333, 0.1667, 0.3937], ["Si", 1.0, 0.5, 0.3549], ["Si", 0.1667, 0.8333, 0.3549], ["Si", 0.0, 0.0, 0.3549], ["Si", 0.1667, 0.3333, 0.3549], ["Si", 0.3333, 0.6667, 0.3549], ["Si", 0.3333, 0.1667, 0.3549], ["Si", 0.5, 0.5, 0.3549], ["Si", 0.6667, 0.8333, 0.3549], ["Si", 0.5, 1.0, 0.3549], ["Si", 0.6667, 0.3333, 0.3549], ["Si", 0.8333, 0.6667, 0.3549], ["Si", 0.8333, 0.1667, 0.3549], ["C", 0.1667, 0.6667, 0.342], ["C", 0.3333, 0.0, 0.342], ["C", 0.1667, 0.1667, 0.342], ["C", 0.3333, 0.5, 0.342], ["C", 0.5, 0.8333, 0.342], ["C", 0.5, 0.3333, 0.342], ["C", 0.6667, 0.6667, 0.342], ["C", 0.8333, 0.0, 0.342], ["C", 0.6667, 0.1667, 0.342], ["C", 0.8333, 0.5, 0.342], ["C", 0.0, 0.8333, 0.342], ["C", 0.0, 0.3333, 0.342], ["H", 0.1667, 0.6667, 0.3201], ["H", 0.3333, 0.0, 0.3201], ["H", 0.1667, 0.1667, 0.3201], ["H", 0.3333, 0.5, 0.3201], ["H", 0.5, 0.8333, 0.3201], ["H", 0.5, 0.3333, 0.3201], ["H", 0.6667, 0.6667, 0.3201], ["H", 0.8333, 0.0, 0.3201], ["H", 0.6667, 0.1667, 0.3201], ["H", 0.8333, 0.5, 0.3201], ["H", 0.0, 0.8333, 0.3201], ["H", 0.0, 0.3333, 0.3201], ["Si", 0.9975, 0.5015, 0.9997], ["Si", 0.1644, 0.8346, 0.9966], ["Si", 0.9907, 0.9934, 0.0001], ["Si", 0.1698, 0.3331, 0.9996], ["Si", 0.3396, 0.6727, 0.9999], ["Si", 0.3317, 0.1653, 0.0001], ["Si", 0.4981, 0.498, 0.0009], ["Si", 0.6655, 0.8375, 0.0008], ["Si", 0.4972, 0.9958, 0.0003], ["Si", 0.6675, 0.3341, 0.002], ["Si", 0.8341, 0.6649, 0.0011], ["Si", 0.8336, 0.1623, 0.9998], ["C", 0.1673, 0.666, 0.0111], ["C", 0.3334, 0.0012, 0.012], ["C", 0.1629, 0.1632, 0.012], ["C", 0.3331, 0.501, 0.0127], ["C", 0.5002, 0.8342, 0.0147], ["C", 0.4993, 0.3323, 0.0133], ["C", 0.6654, 0.6665, 0.0116], ["C", 0.8316, 0.9995, 0.0146], ["C", 0.6669, 0.1656, 0.0119], ["C", 0.8336, 0.4995, 0.0146], ["C", 0.9974, 0.832, 0.0127], ["C", 0.0013, 0.334, 0.0107], ["Si", 0.1667, 0.6666, 0.0505], ["Si", 0.333, 0.0001, 0.0509], ["Si", 0.1655, 0.1653, 0.0512], ["Si", 0.3329, 0.5004, 0.0515], ["Si", 0.4999, 0.8336, 0.0522], ["Si", 0.4998, 0.3327, 0.0518], ["Si", 0.6664, 0.6669, 0.0513], ["Si", 0.8327, 0.9996, 0.0521], ["Si", 0.6664, 0.1658, 0.0513], ["Si", 0.834, 0.5004, 0.0523], ["Si", 0.9997, 0.8331, 0.0511], ["Si", 0.0008, 0.3337, 0.0509], ["C", 0.1667, 0.5, 0.0643], ["C", 0.3333, 0.8333, 0.0643], ["C", 0.1667, 1.0, 0.0643], ["C", 0.3333, 0.3333, 0.0643], ["C", 0.5, 0.6667, 0.0643], ["C", 0.5, 0.1667, 0.0643], ["C", 0.6667, 0.5, 0.0643], ["C", 0.8333, 0.8333, 0.0643], ["C", 0.6667, 1.0, 0.0643], ["C", 0.8333, 0.3333, 0.0643], ["C", 0.0, 0.6667, 0.0643], ["C", 0.0, 0.1667, 0.0643], ["Si", 0.1667, 0.5, 0.1031], ["Si", 0.3333, 0.8333, 0.1031], ["Si", 0.1667, 1.0, 0.1031], ["Si", 0.3333, 0.3333, 0.1031], ["Si", 0.5, 0.6667, 0.1031], ["Si", 0.5, 0.1667, 0.1031], ["Si", 0.6667, 0.5, 0.1031], ["Si", 0.8333, 0.8333, 0.1031], ["Si", 0.6667, 1.0, 0.1031], ["Si", 0.8333, 0.3333, 0.1031], ["Si", 0.0, 0.6667, 0.1031], ["Si", 0.0, 0.1667, 0.1031], ["C", 0.1667, 0.6667, 0.116], ["C", 0.3333, 0.0, 0.116], ["C", 0.1667, 0.1667, 0.116], ["C", 0.3333, 0.5, 0.116], ["C", 0.5, 0.8333, 0.116], ["C", 0.5, 0.3333, 0.116], ["C", 0.6667, 0.6667, 0.116], ["C", 0.8333, 0.0, 0.116], ["C", 0.6667, 0.1667, 0.116], ["C", 0.8333, 0.5, 0.116], ["C", 0.0, 0.8333, 0.116], ["C", 0.0, 0.3333, 0.116], ["Si", 0.1667, 0.6667, 0.1547], ["Si", 0.3333, 0.0, 0.1547], ["Si", 0.1667, 0.1667, 0.1547], ["Si", 0.3333, 0.5, 0.1547], ["Si", 0.5, 0.8333, 0.1547], ["Si", 0.5, 0.3333, 0.1547], ["Si", 0.6667, 0.6667, 0.1547], ["Si", 0.8333, 0.0, 0.1547], ["Si", 0.6667, 0.1667, 0.1547], ["Si", 0.8333, 0.5, 0.1547], ["Si", 0.0, 0.8333, 0.1547], ["Si", 0.0, 0.3333, 0.1547], ["C", 1.0, 0.5, 0.1674], ["C", 0.1667, 0.8333, 0.1674], ["C", 0.0, 0.0, 0.1674], ["C", 0.1667, 0.3333, 0.1674], ["C", 0.3333, 0.6667, 0.1674], ["C", 0.3333, 0.1667, 0.1674], ["C", 0.5, 0.5, 0.1674], ["C", 0.6667, 0.8333, 0.1674], ["C", 0.5, 1.0, 0.1674], ["C", 0.6667, 0.3333, 0.1674], ["C", 0.8333, 0.6667, 0.1674], ["C", 0.8333, 0.1667, 0.1674], ["Si", 1.0, 0.5, 0.2062], ["Si", 0.1667, 0.8333, 0.2062], ["Si", 0.0, 0.0, 0.2062], ["Si", 0.1667, 0.3333, 0.2062], ["Si", 0.3333, 0.6667, 0.2062], ["Si", 0.3333, 0.1667, 0.2062], ["Si", 0.5, 0.5, 0.2062], ["Si", 0.6667, 0.8333, 0.2062], ["Si", 0.5, 1.0, 0.2062], ["Si", 0.6667, 0.3333, 0.2062], ["Si", 0.8333, 0.6667, 0.2062], ["Si", 0.8333, 0.1667, 0.2062], ["C", 0.1667, 0.6667, 0.2191], ["C", 0.3333, 0.0, 0.2191], ["C", 0.1667, 0.1667, 0.2191], ["C", 0.3333, 0.5, 0.2191], ["C", 0.5, 0.8333, 0.2191], ["C", 0.5, 0.3333, 0.2191], ["C", 0.6667, 0.6667, 0.2191], ["C", 0.8333, 0.0, 0.2191], ["C", 0.6667, 0.1667, 0.2191], ["C", 0.8333, 0.5, 0.2191], ["C", 0.0, 0.8333, 0.2191], ["C", 0.0, 0.3333, 0.2191], ["H", 0.1667, 0.6667, 0.241], ["H", 0.3333, 0.0, 0.241], ["H", 0.1667, 0.1667, 0.241], ["H", 0.3333, 0.5, 0.241], ["H", 0.5, 0.8333, 0.241], ["H", 0.5, 0.3333, 0.241], ["H", 0.6667, 0.6667, 0.241], ["H", 0.8333, 0.0, 0.241], ["H", 0.6667, 0.1667, 0.241], ["H", 0.8333, 0.5, 0.241], ["H", 0.0, 0.8333, 0.241], ["H", 0.0, 0.3333, 0.241], ["O", 0.0517, 0.5901, 0.8924], ["P", 0.1845, 0.8348, 0.6266], ["P", 0.0996, 0.5948, 0.7242], ["O", 0.5762, 0.3972, 0.8956], ["P", 0.9138, 0.827, 0.6144], ["O", 0.5191, 0.9928, 0.5945], ["O", 0.4884, 0.2702, 0.6365], ["O", 0.6597, 0.6281, 0.9221], ["O", 0.1236, 0.5322, 0.8069], ["O", 0.2577, 0.7228, 0.7163], ["O", 0.2022, 0.3643, 0.5949], ["P", 0.5727, 0.9113, 0.6146], ["O", 0.7995, 0.4849, 0.925], ["O", 0.0322, 0.9212, 0.8168], ["O", 0.6528, 0.855, 0.5941], ["P", 0.5239, 0.322, 0.771], ["P", 0.8506, 0.6224, 0.7067], ["O", 0.8368, 0.547, 0.632], ["O", 0.0557, 0.4584, 0.7103], ["O", 0.4746, 0.4709, 0.9669], ["O", 0.7515, 0.4699, 0.7032], ["O", 0.3258, 0.6307, 0.593], ["O", 0.4755, 0.5077, 0.5939], ["O", 0.3387, 0.1994, 0.966], ["N", 0.0042, 0.8484, 0.7628], ["P", 0.8254, 0.9991, 0.9516], ["O", 0.0143, 0.6776, 0.7132], ["O", 0.386, 0.6997, 0.967], ["O", 0.9701, 0.9615, 0.7212], ["O", 0.8728, 0.4405, 0.7886], ["O", 0.429, 0.6581, 0.8569], ["O", 0.8913, 0.1496, 0.7059], ["O", 0.8705, 0.7226, 0.6791], ["P", 0.7324, 0.4467, 0.7983], ["O", 0.6049, 0.6574, 0.6684], ["N", 0.666, 0.8672, 0.9656], ["O", 0.9628, 0.3133, 0.8965], ["O", 0.3501, 0.3428, 0.9237], ["O", 0.2149, 0.1804, 0.6381], ["O", 0.149, 0.3491, 0.6636], ["P", 0.0943, 0.1894, 0.6548], ["O", 0.3886, 0.3905, 0.6807], ["O", 0.8024, 0.9133, 0.6809], ["P", 0.3176, 0.4647, 0.67], ["P", 0.3413, 0.3367, 0.9542], ["N", 0.0944, 0.5958, 0.7567], ["O", 0.9712, 0.2686, 0.8237], ["O", 0.0372, 0.7002, 0.7994], ["O", 0.5001, 0.8476, 0.9223], ["O", 0.9117, 0.4574, 0.8573], ["N", 0.9579, 0.1327, 0.6372], ["O", 0.7036, 0.3505, 0.5952], ["P", 0.9251, 0.0381, 0.6997], ["O", 0.7546, 0.5364, 0.822], ["O", 0.3179, 0.5978, 0.6804], ["P", 0.5066, 0.844, 0.9516], ["N", 0.1853, 0.8294, 0.595], ["N", 0.4037, 0.3527, 0.7827], ["O", 0.1573, 0.8391, 0.9652], ["O", 0.0573, 0.7418, 0.8518], ["P", 0.8781, 0.8493, 0.7463], ["O", 0.07, 0.0927, 0.6802], ["P", 0.2088, 0.009, 0.8284], ["P", 0.0174, 0.439, 0.8788], ["N", 0.822, 0.6237, 0.881], ["O", 0.2031, 0.3355, 0.9653], ["O", 0.1837, 0.7284, 0.6449], ["O", 0.3405, 0.1655, 0.8872], ["O", 0.9703, 0.9633, 0.5953], ["O", 0.504, 0.856, 0.695], ["O", 0.8251, 0.6316, 0.9675], ["P", 0.3976, 0.7154, 0.7069], ["O", 0.9473, 0.9791, 0.9672], ["O", 0.672, 0.4808, 0.7705], ["O", 0.9753, 0.4926, 0.5948], ["O", 0.4947, 0.9717, 0.967], ["O", 0.8376, 0.0075, 0.9223], ["O", 0.8032, 0.7009, 0.7283], ["P", 0.7571, 0.7619, 0.668], ["O", 0.601, 0.2836, 0.7971], ["O", 0.3526, 0.51, 0.6362], ["O", 0.7689, 0.8756, 0.758], ["O", 0.3202, 0.1541, 0.5959], ["P", 0.8199, 0.4943, 0.9553], ["O", 0.8543, 0.1625, 0.5931], ["P", 0.3237, 0.5427, 0.8747], ["O", 0.8424, 0.1434, 0.9665], ["P", 0.7116, 0.5547, 0.9042], ["O", 0.2485, 0.3972, 0.8148], ["O", 0.256, 0.1763, 0.8223], ["O", 0.7998, 0.8112, 0.6352], ["P", 0.9574, 0.6218, 0.869], ["O", 0.2856, 0.5497, 0.9034], ["P", 0.0357, 0.5673, 0.7856], ["P", 0.8481, 0.1742, 0.6254], ["O", 0.1274, 0.1908, 0.7786], ["O", 0.6942, 0.0363, 0.6318], ["P", 0.8402, 0.4312, 0.617], ["O", 0.238, 0.9573, 0.796], ["N", 0.8519, 0.3138, 0.6343], ["O", 0.3678, 0.4102, 0.8738], ["O", 0.4662, 0.8012, 0.6321], ["P", 0.3387, 0.5049, 0.606], ["P", 0.0696, 0.8583, 0.7909], ["P", 0.3466, 0.1584, 0.6281], ["O", 0.6856, 0.3578, 0.968], ["P", 0.1104, 0.4005, 0.8256], ["O", 0.9567, 0.4908, 0.9656], ["P", 0.2509, 0.2705, 0.7972], ["P", 0.4061, 0.3187, 0.8925], ["N", 0.1568, 0.463, 0.8577], ["O", 0.8422, 0.7006, 0.5937], ["O", 0.0375, 0.8482, 0.6328], ["O", 0.4879, 0.2284, 0.7471], ["O", 0.4421, 0.6426, 0.7273], ["O", 0.3008, 1.0, 0.6365]]}, "definitions": "The barrier for holes is the channel's valence edge less the insulator's, and that for electrons is the insulator's conduction edge less the channel's. By our own rule, the glass's valence edge passes over one filled level for every 20 anions, which in oxides usually puts it 0.2 to 0.7 eV under the highest, and with nitrogen can put it further. Its conduction edge passes over up to as many empty levels that are spread over fewer than ten atoms.", "run_times": ["r²SCAN and HSE06 on the channel's crystal (8 atoms): 8 s on 16 vCPUs (Intel Xeon).", "melt, quench and vibrations of the glass with PET-MAD, 6 runs (115 atoms): 1,892 to 2,780 s each on 4 vCPUs (AMD EPYC).", "r²SCAN relaxation of the glass in the DFT code, 4 runs (115 atoms): 360 to 850 s each on 16 vCPUs (AMD EPYC, Intel Xeon).", "levels of the glass in the DFT code, once with HSE06 and twice with dielectric-dependent PBE0, 4 runs (115 atoms): 270 to 405 s each on 16 vCPUs (AMD EPYC).", "r²SCAN relaxation of the glass in the DFT code, with no result, 2 runs: 661 to 1,967 s each on 16 vCPUs (AMD EPYC).", "melt and quench of the insulator on the channel with PET-MAD, 10 runs (284 atoms): 868 to 2,137 s each on 16 vCPUs (AMD EPYC, Intel Xeon).", "r²SCAN relaxation of the stack in the DFT code, 10 runs (380 atoms): 439 to 1,037 s each on 16 vCPUs (Intel Xeon)."]}